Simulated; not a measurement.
{"formula": "C9H12BrNO3S", "space_group": "P-1", "property": "orbital make-up of the electronic states", "method": {"name": "r²SCAN+rVV10, with Löwdin's projections of the states", "program": "our DFT code", "known_error": "In our tests on 61 crystals, our DFT code and VASP agreed within 0.05 eV on a centre and 1 point on a share nine times in ten, but another choice of orbitals often changes a share by 10 to 60% of itself, and typically moves a centre by 0.1 eV, or by 0.3 for an early metal's d and 0.7 for a metal's p."}, "notes": ["Our DFT code projects the states on free atoms' orbitals, made orthogonal by Löwdin's method, and our own script averages over energy, so counts and shares are approximate.", "A shell's centre is the mean energy of the middle 80% of its filled states, over all its element's atoms, and its marks are the means around their 10% and 90% points. Its count includes its share of the bonds, so a formally empty shell has one too.", "What a shell has below the lowest energy that is counted, as in the 2s bands of N, O and F, is left out, so its count can be short.", "Energies are from the valence-band top, and states are counted down to −12 eV. A shell may have gaps between its marks, so its centre is a mean and needn't be a level. Weight in a distant band can pull a mark far out, and the centre too.", "The shares of the highest filled and the lowest empty state are means over any states that are degenerate with them. Those within 0.3 eV can differ, since a flatter band nearby can outweigh that state.", "The rest of the states lies in shells that aren't named, such as most elements' outer s, or in no orbital, as between the atoms.", "These states are calculated without spin–orbit coupling, which would split Br 4p.", "The remaining notes are on the crystal's structure and ground state.", "In a crystal of molecules, the gap in r²SCAN+rVV10 was typically 35 to 45% narrower than by G₀W₀ in our tests."], "structure": {"cell": {"a": 5.687, "b": 9.523, "c": 10.565, "alpha": 114.96, "beta": 89.65, "gamma": 99.74}, "sites": [["C", "2i", 0.0483, 0.2613, 0.2052], ["C", "2i", 0.0218, 0.6011, 0.7605], ["C", "2i", 0.1728, 0.8503, 0.7935], ["C", "2i", 0.2078, 0.0281, 0.8637], ["C", "2i", 0.2414, 0.8027, 0.638], ["C", "2i", 0.267, 0.7123, 0.1165], ["C", "2i", 0.2867, 0.6289, 0.7407], ["C", "2i", 0.3196, 0.6445, 0.6], ["C", "2i", 0.4285, 0.945, 0.6566], ["H", "2i", 0.087, 0.5125, 0.2621], ["H", "2i", 0.0394, 0.0709, 0.8874], ["H", "2i", 0.227, 0.2351, 0.1926], ["H", "2i", 0.1524, 0.7754, 0.1956], ["H", "2i", 0.214, 0.5473, 0.5113], ["H", "2i", 0.197, 0.5861, 0.0709], ["H", "2i", 0.321, 0.0738, 0.9612], ["H", "2i", 0.2853, 0.7523, 0.0336], ["H", "2i", 0.4583, 0.9578, 0.5604], ["H", "2i", 0.3946, 0.5546, 0.7594], ["H", "2i", 0.4022, 0.0649, 0.3012], ["H", "2i", 0.5076, 0.6522, 0.5774], ["O", "2i", 0.2999, 0.351, 0.9023], ["O", "2i", 0.3599, 0.7931, 0.8392], ["O", "2i", 0.4849, 0.276, 0.6737], ["N", "2i", 0.3238, 0.0747, 0.7579], ["S", "2i", 0.4482, 0.258, 0.8017], ["Br", "2i", 0.0289, 0.2099, 0.4846]], "relaxed_in": "r²SCAN+rVV10", "starting_structure": "a measured one from the Crystallography Open Database"}, "values": {"filled_shells": {"C 2p": {"electrons_per_atom": 2.8, "centre_eV": -4.71, "lower_mark_eV": -8.5, "upper_mark_eV": -1.3}, "H 1s": {"electrons_per_atom": 0.7, "centre_eV": -5.34, "lower_mark_eV": -9.1, "upper_mark_eV": -2.2}, "O 2p": {"electrons_per_atom": 4.7, "centre_eV": -3.14, "lower_mark_eV": -7.1, "upper_mark_eV": -1.1}, "N 2p": {"electrons_per_atom": 3.5, "centre_eV": -3.89, "lower_mark_eV": -9.4, "upper_mark_eV": -0.2}, "S 3p": {"electrons_per_atom": 1.5, "centre_eV": -6.48, "lower_mark_eV": -9.5, "upper_mark_eV": -4.1}, "Br 4p": {"electrons_per_atom": 5.1, "centre_eV": -1.39, "lower_mark_eV": -4.4, "upper_mark_eV": -0.3}}, "shares_within_0.3_eV_of_the_valence_band_top_percent": {"C 2p": 33, "Br 4p": 27, "N 2p": 24, "H 1s": 7, "O 2p": 6, "the rest": 3}, "shares_within_0.3_eV_of_the_conduction_band_bottom_percent": {"C 2p": 73, "Br 4p": 6, "H 1s": 5, "O 2p": 3, "the rest": 13}, "shares_of_the_highest_filled_state_percent": {"N 2p": 36, "Br 4p": 30, "C 2p": 14, "H 1s": 10, "O 2p": 7, "S 3p": 1, "the rest": 3}, "shares_of_the_lowest_empty_state_percent": {"C 2p": 73, "H 1s": 6, "Br 4p": 5, "O 2p": 3, "the rest": 13}}, "ground_state": {"method": "r²SCAN+rVV10", "program": "our DFT code", "energy_above_hull_meV_per_atom": 305, "magnetic_order": "none"}, "notes_on_the_results": {"notes": ["The remaining notes are on the crystal's structure and ground state.", "Its volume ends 8% smaller than in the measured structure from which it began. The calculation leaves out thermal and zero-point expansion."]}, "run_times": {"this_property": ["Our DFT code, r²SCAN+rVV10 single point with density of states (54 atoms, 45 k-points, 420-point k-mesh for the density of states): 88 s on 16 vCPUs (AMD EPYC)."]}}